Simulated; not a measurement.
{"formula": "K2MnSi3O8", "space_group": "P1", "property": "effective masses", "method": {"name": "r²SCAN+U without spin–orbit coupling or phonons, as the bare bands' conductivity masses, averaged over each edge's carriers at 300 K", "program": "The DFT code and BoltzTraP2 26.3.1"}, "notes": ["A carrier's mass is the harmonic mean over directions.", "The distance to the next band is the least at one k-point, among the states within 0.1 eV of the edge.", "A density-of-states mass is that of one band with both spins which would hold as many carriers.", "The moments are held in their order, which a real crystal may have lost at 300 K. Another order, even of nearly the same energy, can halve or double a heavy mass.", "Values are capped at 50 mₑ. A heavier mass is only rough, and the interpolation's noise can make it far too light.", "These masses can depend strongly on the U, and with the same U two codes differed by a quarter in one of our tests. Real carriers in such a crystal may hop as small polarons, which are left out.", "The remaining notes are on the crystal's structure and ground state.", "In our tests on oxides of divalent Mn or Ni, the gap in r²SCAN with a U was mostly too narrow, by up to 1.8 eV.", "r²SCAN+U can choose the wrong magnetic order, or give one to a crystal that really has none."], "caution": "Some of these results are doubtful; see the notes after them.", "structure": {"cell": {"a": 5.164, "b": 6.803, "c": 6.847, "alpha": 78.61, "beta": 68.37, "gamma": 68.12}, "sites": [["K", "1a", 0, 0, 0], ["K", "1a", 0.0672, 0.3796, 0.385], ["Mn", "1a", 0.7267, 0.5744, 0.961], ["Si", "1a", 0.3225, 0.7782, 0.4429], ["Si", "1a", 0.3914, 0.3961, 0.7782], ["Si", "1a", 0.6586, 0.983, 0.5867], ["O", "1a", 0.0048, 0.9703, 0.459], ["O", "1a", 0.1264, 0.3772, 0.9877], ["O", "1a", 0.2674, 0.6368, 0.6663], ["O", "1a", 0.4238, 0.643, 0.2493], ["O", "1a", 0.4593, 0.2345, 0.5978], ["O", "1a", 0.5623, 0.8925, 0.4255], ["O", "1a", 0.6088, 0.8672, 0.8142], ["O", "1a", 0.6983, 0.3598, 0.808]], "relaxed_in": "r²SCAN+U (U = 1.7 eV on Mn)", "starting_structure": "a guess, made by putting other elements into another crystal's structure, and relaxing or resizing it with learned potentials"}, "values": {"electron_mass_mₑ": 0.5, "electron_masses_by_direction_mₑ": {"at 30° from [1−10]": 0.49, "at 16° from [11−1]": 0.5, "at 17° from c": 0.51}, "electron_density_of_states_mass_mₑ": 0.31, "effective_density_of_conduction_states_at_300_K_per_cm3": 4.4e+18, "conduction_bottom_at": "Γ", "distance_to_the_next_conduction_band_of_its_spin_eV": 2.95, "distance_to_the_conduction_bottom_of_the_other_spin_eV": 0.19, "hole_mass_mₑ": 11, "hole_masses_by_direction_mₑ": {"at 5° from a": 4.5, "at 7° from the normal to the ac plane": 33, "normal to the ab plane": "over 50"}, "hole_density_of_states_mass_mₑ": 6.5, "effective_density_of_valence_states_at_300_K_per_cm3": 4.2e+20, "valence_top_at": "Γ", "distance_to_the_next_valence_band_of_its_spin_eV": 0.49, "distance_to_the_valence_top_of_the_other_spin_eV": 1.83}, "ground_state": {"method": "r²SCAN+U", "program": "dft", "energy_above_hull_meV_per_atom": 4, "magnetic_order": "ferromagnetic", "kind_of_order_is_decided_in_this_method": false}, "notes_on_the_results": {"notes": ["Holes, whose edge lies at Γ: 4.53 mₑ at 5° from a, 33.3 at 7° from the normal to the ac plane and 60 normal to the ab plane, with a harmonic mean of 11.2. Their density-of-states mass, that of one band with both spins which would hold as many carriers as all their valleys do, is 6.55 mₑ. At the edge's own wavevector, the next band of its spin lies 0.64 eV lower. Among the states within 0.1 eV of the edge, that vertical distance falls to about 0.49 eV. The other spin's edge lies about 1.83 eV lower.", "The remaining notes are on the crystal's structure and ground state.", "The magnetic order is undecided, since the lowest states are too close to rank with confidence.", "The gap depends on the order: in r²SCAN+U and on the same k-points, another state, with opposed spins and no net moment, has a gap that is 0.20 eV wider."], "on_the_method": {"known_error": "We have no test on magnets or on bands as narrow as its holes', whose masses depend strongly on the functional and the U, and whose real carriers often hop as small polarons."}}, "run_times": {"this_property": ["r²SCAN+U single point with band energies, 5 runs (14 atoms, 240 k-points, spin-polarised): from 31 s (bands at 148 k-points) to 80 s (bands at 320 k-points) on 16 vCPUs, summing to 4.8 min.", "BoltzTraP2, band interpolation and Boltzmann transport (14 atoms, 3 bands, 538 irreducible k-points): 9 s on 4 vCPUs (Intel Xeon).", "Together these used 77 vCPU-minutes."]}}